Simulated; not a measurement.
{"series": "infrared bands: recombinative desorption, as the face changes (reaction: H* + H* → H₂(g); crystal: Si; cover of the other sites: none; site's atoms: Si and Ge)", "what_changes": "the face", "about": "These values are gathered from the members' own records, and the series may have further members that aren't given here. A pair of members is compared in the methods that have both. The methods disagree on it if two put it in opposite orders, each by more than any stated margin, and it's otherwise too close to tell if one is within that margin. Signs are counted likewise. A percentage is null where the mean size is within the margin. Agreement between methods doesn't show that they're right.", "quantities": [{"quantity": "the harmonic wavenumber of the mean A–H stretch of AH, before the step, in cm⁻¹", "methods_and_checks": ["Plane-wave PAW DFT on slabs in VASP 6.6.1, with each method's force constants at its own minimum, for the atoms around the named group alone. In the quantity's name, M stands for an added group's central atom, A for one of the face's own atoms other than C, N, O or a chalcogen, and Hal for a halogen. A mean is over r²SCAN+rVV10's modes of that motion, by our code's assignment, whatever their phase or intensity, so neither it nor a highest mode need be where a member's band peaks. The other methods' modes are matched to those. Anharmonicity, which these values lack, lowers a stretch of H by about 4%, or more if it's hydrogen-bonded. Against 31 measured bands of groups on semiconductors, r²SCAN+rVV10's wavenumbers (with anharmonicity for stretches of H, and otherwise harmonic) are a median 0.6% off, or 12 cm⁻¹, with 12 too high. 30 are within 6%, and the worst is 7% off. Of 23 differences of 20 cm⁻¹ or more between like bands, 23 have the right sign, and their median error is 30%. That passed our marks, which were a median of 2.5%, nine in ten within 6%, four signs in five, and differences to 50%."], "members": [{"member": "(001)-2×1, at the two atoms of one dimer (Si–H and Ge–H)", "note": "Here it mixes the Ge–H stretch of GeH on three Si (50%) and the Si–H stretch of SiH on Ge and two Si (50%).", "r²SCAN+rVV10": 2123.0, "rev-vdW-DF2": 2037.0, "PBEsol": 2057.0}, {"member": "(111)-2×2 with adatoms, at an adatom and the nearest rest atom (Si–H and Ge–H)", "note": "Here it mixes the Ge–H stretch of GeH on three Si (50%) and the Si–H stretch of SiH on four Si (50%).", "r²SCAN+rVV10": 2096.0, "rev-vdW-DF2": 2011.0, "PBEsol": 2031.0}], "agreement": {"margin": 10.0, "all methods": {"on_each_member's_sign": {"agree": 2, "disagree": 0}, "on_each_pair's_order": {"agree": 1, "disagree": 0}}, "rev-vdW-DF2 against r²SCAN+rVV10": {"on_each_member's_sign": {"agree": 2, "disagree": 0}, "on_each_pair's_order": {"agree": 1, "disagree": 0}, "mean_difference": -85.5, "mean_absolute_difference_as_percent_of_the_mean_size": 4.1, "mean_absolute_difference_in_changes_between_members_as_percent_of_their_mean_size": 3.7}, "PBEsol against r²SCAN+rVV10": {"on_each_member's_sign": {"agree": 2, "disagree": 0}, "on_each_pair's_order": {"agree": 1, "disagree": 0}, "mean_difference": -65.5, "mean_absolute_difference_as_percent_of_the_mean_size": 3.1, "mean_absolute_difference_in_changes_between_members_as_percent_of_their_mean_size": 3.7}}}]}